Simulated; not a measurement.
{"formula": "V2WO6", "space_group": "P4_2/mnm", "property": "orbital make-up of the electronic states", "method": {"name": "r²SCAN+U (U = 1 eV on V and 3 eV on W), with Löwdin's projections of the states", "program": "our DFT code", "known_error": "In our tests on eleven compounds of Cr to Ni, VASP's U, which acts on other orbitals than our DFT code's, gave the d states 1 to 9 points more of the valence edge, in one made the lowest empty state another band's, and moved the d states' centre up by up to 0.4 eV and the anion's p down by up to 0.6 in the five where those were compared, while another choice of orbitals often changes a share by 10 to 60% of itself."}, "notes": ["Our DFT code projects the states on free atoms' orbitals, made orthogonal by Löwdin's method, and our own script averages over energy, so counts and shares are approximate.", "A shell's centre is the mean energy of the middle 80% of its filled states, over all its element's atoms, and its marks are the means around their 10% and 90% points. Its count includes its share of the bonds, so a formally empty shell has one too.", "What a shell has below the lowest energy that is counted, as in the 2s bands of N, O and F, is left out, so its count can be short.", "Energies are from the valence-band top, and states are counted down to −12 eV. A shell may have gaps between its marks, so its centre is a mean and needn't be a level. Weight in a distant band can pull a mark far out, and the centre too.", "The U lowers the filled states of the shell that it acts on and raises the empty ones, so these figures depend on its size.", "The shares of the highest filled and the lowest empty state are means over any states that are degenerate with them. Those within 0.3 eV can differ, since a flatter band nearby can outweigh that state.", "The rest of the states lies in shells that aren't named, such as most elements' outer s, or in no orbital, as between the atoms. Most metals' empty p shells aren't projected on, so their neighbours' counts and shares take in part of that weight.", "These states are calculated without spin–orbit coupling, which would split W 5d.", "The remaining notes are on the crystal's structure and ground state.", "In our tests on oxides, the gap in r²SCAN with a U missed measured ones by 0.5 eV on average, and was about as often too wide as too narrow.", "r²SCAN+U can choose the wrong magnetic order, or give one to a crystal that really has none."], "caution": "The crystal's structure or ground state is in some doubt; see the notes after the results.", "structure": {"cell": {"a": 4.627, "c": 8.962}, "sites": [["V", "4e", 0, 0, 0.3346], ["W", "2a", 0, 0, 0], ["O", "4f", 0.2924, 0.2924, 0], ["O", "8j", 0.3025, 0.3025, 0.3408]], "relaxed_in": "r²SCAN+U (U = 1 eV on V and 3 eV on W)", "starting_structure": "a measured one from the Crystallography Open Database"}, "values": {"filled_shells": {"V 3d": {"electrons_per_atom": 3.1, "centre_eV": -2.3, "lower_mark_eV": -6.3, "upper_mark_eV": -0.2}, "W 5d": {"electrons_per_atom": 2.9, "centre_eV": -6.12, "lower_mark_eV": -7.3, "upper_mark_eV": -3.2}, "O 2p": {"electrons_per_atom": 4.9, "centre_eV": -4.41, "lower_mark_eV": -6.8, "upper_mark_eV": -2.4}}, "shares_within_0.3_eV_of_the_valence_band_top_percent": {"V 3d": 77, "O 2p": 19, "W 5d": 3, "the rest": 1}, "shares_within_0.3_eV_of_the_conduction_band_bottom_percent": {"V 3d": 66, "W 5d": 24, "O 2p": 9, "the rest": 1}, "shares_of_the_highest_filled_state_percent": {"V 3d": 71, "O 2p": 25, "W 5d": 3, "the rest": 1}, "shares_of_the_lowest_empty_state_percent": {"V 3d": 77, "W 5d": 21, "O 2p": 1}}, "ground_state": {"method": "r²SCAN+U", "program": "our DFT code", "energy_above_hull_meV_per_atom": 0, "magnetic_order": "antiferromagnetic"}, "notes_on_the_results": {"notes": ["The remaining notes are on the crystal's structure and ground state.", "One compound that might be among its lowest competing phases, W₂₅O₇₃ (from the Materials Project, space group P2/c, with 196 atoms in its primitive cell), went uncalculated, so the energy above the hull may be too low.", "The electrons with a U may settle in several states, and this is the lowest that a search found in this cell."]}, "run_times": {"this_property": ["Our DFT code, r²SCAN+U single point with density of states (18 atoms, 196 k-points, 1,008-point k-mesh for the density of states, spin-polarised): 91 s on 16 vCPUs (Intel Xeon)."]}}